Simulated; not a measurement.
{"material": "amorphous SiO₂/largely crystalline HfO₂ with an oxide layer of 75% Gd and 25% Ra", "family": "dipole layers between amorphous silica and largely crystalline hafnia", "design": {"dopant": "Gd", "codopant": "Ra", "share": 25}, "added_cations_1e14_per_cm2": {"Gd": 5.44, "Ra": 1.81}, "method": "Learned potentials made this structure. NEP89 quenched the two films, and PET-MAD relaxed them, and then, with every mass set to 25 u, melted the middle of the stack at 5000 K, held it at 3200 K for 4.5 ps, cooled it to 1400 K in 9 ps and then to 100 K, and relaxed it. r²SCAN in VASP at 420 eV (PAW, Γ point, dipole correction) then relaxed it for up to 12 steps, towards 0.12 eV/Å. Atoms tagged 0 stayed where the potentials put them, and those tagged 2 moved as one body. A threshold shift is the vacuum step of a blank, which is the same stack with a layer of HfO₂, less this stack's. The learned potential is poor for open 4f shells, so it melted Y in place of Gd, and only the DFT relaxation tells the two apart. There Gd is trivalent, with its 4f electrons held in the core, so their levels are left out of the gap. Our DFT code has no PAW file of Eu, Gd or Yb with 4f in the core, so VASP calculated these cells. The undoped ones are our DFT code's.", "check_against_measurements": {"summary": "This method missed its check against measured shifts twice. At first, against the stack with no layer, only three of La, Al, Y, Mg and Sc had the right sign, where four were asked. The blank was brought in after that, and Ti, Ta, Sr and three lanthanides were tried, the last with Y standing in for them in the melt. Differences between layers were then 0.32 V off (root mean square), where 0.25 was allowed and predicting no change gives 0.44. Against the blank, ten of the 11 shifts were too negative, and two of the three measured as positive weren't reproduced. The most negative shift was about twice the largest reported for it, and for the four new elements with negative measured shifts, differences were no better than predicting none. So the check supports a large change's direction, and not its size. Most measured doses are unknown, and two values are inferred from abstracts. The other elements, and the gap, thickness and energy, are unchecked.", "properties": {"threshold shift": {"bar": "missed, with differences between layers 0.32 V off, where 0.25 was allowed and predicting no change gives 0.44, and two of three measured positive shifts not reproduced", "least_change_taken_as_resolved": "0.75 V"}}}, "limits": "There is no silicon channel, gate metal or fixed charge, and the layer was put at the interface by hand. The potentials have no explicit long-range electrostatics. PET-MAD's energies favour large dipoles more than r²SCAN's do, so it probably exaggerates differences between layers. The slab's free faces can set its gap. The melt's height is fixed by an assumed volume for each oxide, which the added thickness mostly repeats.", "zero_of_the_shifts": "The blank only adds HfO₂ to HfO₂, which should shift nothing, yet its vacuum step lies 0.26 ± 0.05 V from that of the stack with no layer, for an unknown cause. So the zero of these shifts is unsure by about that much, and those from the blank were mostly more negative than the measured ones.", "cells": 128, "threshold_shift_V": {"mean": -0.665, "standard_error": 0.073}, "added_thickness_angstrom": {"mean": 2.961, "standard_error": 0.024}, "slab_gap_r2SCAN_plus_HSE06_opening_eV": {"mean": 4.815, "standard_error": 0.044}, "energy_per_cation_from_crystalline_oxide_eV": {"mean": -0.449, "standard_error": 0.034}, "single_cells_shifts_V": [-0.5, -1.06, -0.94, -1.34, -0.76, -1.45, -1.68, -0.46, -0.07, -1.84, -0.26, 0.31, -1.04, 0.17, -0.08, -0.17, -0.5, -2.5, 0.26, -0.14, -1.08, -0.12, 0.52, 0.01, -2.07, -0.25, -0.57, -0.54, 1.45, -0.26, 0.17, -1.2, 0.1, -0.59, 0.23, -1.01, -0.75, -0.09, 1.47, -1.44, -0.25, -0.04, 0.68, -0.29, -0.63, 0.76, -1.13, -1.66, 0.21, 0.16, -2.96, -0.73, -0.77, 0.38, -1.9, -0.65, 0.29, -1.21, -1.36, -0.58, -0.87, 0.46, -1.21, -0.33, -1.44, -1.61, -0.63, -1.6, -0.43, -0.38, -0.77, 0.82, 0.13, -1.25, -2.02, -1.02, -1.42, -1.04, -1.21, -0.48, -1.08, -0.74, -1.49, -3.37, -0.51, -1.49, -0.63, 0.81, -1.08, -1.11, -0.35, -0.89, -0.03, -0.94, 0.29, -1.57, -1.22, -0.01, 0.51, -2.67, -0.13, -1.52, -0.88, -0.31, -1.07, 0.55, -0.74, -0.26, -0.46, -1.18, -0.59, -0.8, -1.89, -0.27, -0.37, -1.47, -0.34, -0.36, -1.11, -1.63, -0.67, 0.58, -0.28, -1.73, -1.92, 0.14, -0.21, -0.64], "report": "Means over 128 cells, each ± its standard error. Learned potentials melted, quenched and relaxed them, and r²SCAN relaxed their middles further.\nThreshold shift from the blank: −0.67 ± 0.07 V. Single cells scatter by 0.83 V, with quartiles of −1.20, −0.63 and −0.13 V.\nThat is a dipole of −0.24 ± 0.03 D for each added cation, counted positive where the hafnia's side is positive.\nFrom the stack with no layer, the shift would be −0.40 ± 0.08 V. The check against measurements didn't settle which zero is better.\nFormal ionic charges on the same atoms, with no electronic screening, would give −0.93 ± 0.34 V from the blank.\nMeasured with Gd alone, in other stacks: about −0.35 V from a cap of unknown dose, though +0.11 V without the gate's silicon overlayer (Caraveo-Frescas et al., Applied Physics Letters, 2012).\nNo measured shift was compared for Ra.\nGd: effective coordination number 5.1, with Gd–O bonds of 2.27 Å. Of its oxygens, 48% also bind Si and 54% Hf. Its depths have a standard deviation of 2.1 Å.\nRa: effective coordination number 6.3, with Ra–O bonds of 2.83 Å. Of its oxygens, 28% also bind Si and 75% Hf. Its depths have a standard deviation of 1.7 Å.\nAgainst the stack with no layer, Si–O–Si bridges change by −1.9 ± 0.2 a cell, and oxygens on just one Si by +3.9 ± 0.3. Against the blank, whose HfO₂ itself opens about two bridges, they change by +0.1 ± 0.2 and −0.2 ± 0.3.\nThickness added to the stack with no layer: +2.96 ± 0.02 Å. The melt was held 2.95 Å taller, by an assumed 40.6 Å³ for each added cation with its oxygen, so this thickness mostly repeats an input.\nGap of the whole slab: 4.82 ± 0.04 eV, against 5.09 in the blank. It is r²SCAN's mean of 3.85 eV, plus the 0.97 eV that HSE06 adds in 4 of the cells.\nIn r²SCAN the highest filled state lies 92% on O, with 24% in the two unmelted outer layers. In r²SCAN the lowest empty state lies 51% on Hf, 24% on O, 17% on Gd, 6% on Si, with 51% in the two unmelted outer layers. A state's shares are of its weight inside VASP's PAW spheres, and another division would give other shares.\nEnergy to take in a cation from Gd₂O₃ (space group 206, relaxed in r²SCAN in VASP) and RaO (space group 225, relaxed in r²SCAN in VASP): −0.45 ± 0.03 eV. It includes what the fast quench leaves in the glass.\nThe learned potential is poor for open 4f shells, so it melted Y in place of Gd, and only the DFT relaxation tells the two apart. The undoped ones are our DFT code's.\nr²SCAN's root mean square force on the melted atoms was 0.37 eV/Å before it relaxed them. The largest force left in a cell has a median of 0.20 eV/Å, and is at most 2.09.", "run_times": ["melt and quench of 2 cells with the learned potential PET-MAD, 64 runs (163 atoms): 2,218 to 5,334 s each on 4 vCPUs (AMD EPYC, Intel Xeon).", "r²SCAN relaxation in VASP, 128 runs (163 atoms): 1,166 to 4,806 s each on 16 vCPUs (AMD EPYC, Intel Xeon).", "HSE06 single point in VASP, 4 runs (163 atoms): 1,309 to 2,585 s each on 16 vCPUs (AMD EPYC, Intel Xeon)."]}